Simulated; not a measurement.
{"material": "YRh3B2", "space_group": "P6/mmm (191)", "method": "Plane-wave PAW DFT in our DFT code, on a perfect, fully ordered crystal, which may really be disordered, or stable only at another pressure or temperature. The main method, r²SCAN, relaxed it at 0 K within its space group, and searched its primitive cell for a lower electronic or magnetic state. Its Fermi surface is in r²SCAN, PBEsol, LAK (the meta-GGA of Lebeda, Aschebrock and Kümmel), HSE06 and r²SCAN with spin–orbit coupling, all from that structure and any moments, with no further search. Spin–orbit coupling is left out unless it's named. The interpolated bands were cut into sheets at a row of energies, for a thermal mean at 295 K, and Chambers's formula was summed over the electrons' semiclassical orbits on them, without magnetic breakdown. Except in any section on phonons, the scattering isn't calculated. Every state is assumed to have either the same mean free path λ or the same relaxation time, whose size then cancels from the weak-field Hall coefficient.", "definitions": "The Hall tensor R is that of E = (R B) × J, and is negative for electrons. Its mean is a third of its trace. The Hall density is 1/|eR|, from that mean, and counts the carriers only for a single round pocket. ρλ is the resistivity times an equal path, and its mean is that of the mean conductivity. The Hall mobility is the size of the mean R over the mean resistivity, so in an anisotropic metal it mixes directions. It's left out where the anisotropy is extreme, or puts it above the mobility for every choice of axes. The ballistic conductance is per area of the named plane. x lies along a, y in the plane of a and b, and z at right angles to both.", "tests": "Our tests, as shares of a Hall tensor's largest component (or of 0.5e-10 m³/C, if that is more), for assumed scattering: in the main method, finer meshes and sheets moved about 4,000 metals' tensors at 0 K by a median 0.3%, about one in 100 by over 10%, and the worst by 56%. Our own sum over the triangles stands in for the orbits where the usual sheets failed, where ρλ differs over tenfold between directions, or where the tensors at 0 and 295 K lie very far apart. In PBEsol, VASP with BoltzTraP2 repeated 131 cells of up to 8 atoms within a median 2.5% for equal paths and 5% for equal times, though a tenth were over about 20% off, and the worst 73%. The finer settings moved the mean transverse magnetoresistance at 100 T nm by a median 0.3% of itself and up to 20%, where it's over 0.001%. HSE06's k-mesh is twice as coarse as the others', and neither it nor the phonons' meshes were tested.", "lab_check": "Our Hall coefficients missed their lab check, which was fixed beforehand for equal paths. In 15 nonmagnetic compounds at room temperature, two of them silicides and none an aluminide, the main method's differed from the measured ones by a median 59%, with one sign wrong, and 5 of 14 elements' signs were wrong too. For equal times the compounds' differed by 57%, with no sign wrong. With the phonons' own scattering they differed by 39%, with no sign wrong, in the 14 that gave a value. Most of the measurements are of films or were read off figures, and three doubtful ones were left out. Other studies of three of our worst misses, which we looked for only afterwards, differ from those used by up to tenfold and lie nearer to ours, so these figures may overstate our errors up to twofold.", "series": ["Crystals in P6/mmm with 2 B, 3 Rh and 1 X in the primitive cell: Hall coefficients", "Crystals in P6/mmm with 2 B, 1 Y and 3 X in the primitive cell: Hall coefficients"], "doubts": ["Some of these results are doubtful; see the notes after them."], "with_the_phonons'_scattering": "Its phonons weren't calculated, so its stability is unchecked too.", "Hall_coefficient_at_295_K_for_assumed_scattering_1e-10_m3_C": {"r²SCAN": {"equal_mean_free_paths": {"field along a": 1.32, "field along c": 0.221, "mean": 0.952}, "equal_relaxation_times": {"field along a": 1.52, "field along c": -1.91, "mean": 0.376}}, "PBEsol": {"equal_mean_free_paths": {"field along a": 1.35, "field along c": -0.155, "mean": 0.846}, "equal_relaxation_times": {"field along a": 1.43, "field along c": -2.5, "mean": 0.122}}, "LAK": {"equal_mean_free_paths": {"field along a": 1.33, "field along c": 0.39, "mean": 1.02}, "equal_relaxation_times": {"field along a": 1.68, "field along c": -1.66, "mean": 0.569}}, "HSE06": {"equal_mean_free_paths": {"field along a": 2.39, "field along c": 5.75, "mean": 3.51}, "equal_relaxation_times": {"field along a": 2.5, "field along c": 1.82, "mean": 2.27}}, "r²SCAN with spin–orbit coupling": {"equal_mean_free_paths": {"field along a": 1.29, "field along c": 0.043, "mean": 0.873}, "equal_relaxation_times": {"field along a": 1.62, "field along c": -1.89, "mean": 0.453}}}, "its_mean_for_equal_paths": {"sign": "All 5 methods with a value have it positive, though they share that assumption.", "range_across_methods_1e-10_m3_C": 2.66, "as_percent_of_their_mean_size": 180.0}, "from_that_mean": {"r²SCAN": {"sign": "as of holes", "Hall_density_1e22_per_cm3": 6.56, "Hall_density_per_atom": 0.858, "Hall_mobility_for_each_nm_of_path_cm2_V_s": 0.763}, "PBEsol": {"sign": "as of holes", "Hall_density_1e22_per_cm3": 7.38, "Hall_density_per_atom": 0.965, "Hall_mobility_for_each_nm_of_path_cm2_V_s": 0.676}, "LAK": {"sign": "as of holes", "Hall_density_1e22_per_cm3": 6.14, "Hall_density_per_atom": 0.803, "Hall_mobility_for_each_nm_of_path_cm2_V_s": 0.816}, "HSE06": {"sign": "as of holes", "Hall_density_1e22_per_cm3": 1.78, "Hall_density_per_atom": 0.233, "Hall_mobility_for_each_nm_of_path_cm2_V_s": 2.83}, "r²SCAN with spin–orbit coupling": {"sign": "as of holes", "Hall_density_1e22_per_cm3": 7.15, "Hall_density_per_atom": 0.935, "Hall_mobility_for_each_nm_of_path_cm2_V_s": 0.696}}, "by_band_in_r²SCAN_for_equal_paths": {"about": "The bands near the Fermi level, upwards in energy, but for those with next to no part. Two that a screw axis sticks together on a face of the zone count as one.", "bands": [{"percent_of_the_conductivity": 0.9, "part_of_the_mean_Hall_coefficient_1e-10_m3_C": 0.831}, {"percent_of_the_conductivity": 49.4, "part_of_the_mean_Hall_coefficient_1e-10_m3_C": 3.34}, {"percent_of_the_conductivity": 29.4, "part_of_the_mean_Hall_coefficient_1e-10_m3_C": -1.35}, {"percent_of_the_conductivity": 17.2, "part_of_the_mean_Hall_coefficient_1e-10_m3_C": -1.08}, {"percent_of_the_conductivity": 3.2, "part_of_the_mean_Hall_coefficient_1e-10_m3_C": -0.791}]}, "magnetoresistance": {"about": "The rise of the resistivity in a field, in % and to no finer than 0.001, for equal paths. It depends only on the field times the path. A mean is over fields and currents along x, y and z. These values have no lab check.", "transverse_mean": {"r²SCAN": {"100 T nm": 1.3, "1000 T nm": 46.0}, "PBEsol": {"100 T nm": 1.3, "1000 T nm": 47.0}, "LAK": {"100 T nm": 1.3, "1000 T nm": 45.0}, "HSE06": {"100 T nm": 1.4, "1000 T nm": 45.0}, "r²SCAN with spin–orbit coupling": {"100 T nm": 1.2, "1000 T nm": 45.0}}, "longitudinal_mean": {"r²SCAN": {"100 T nm": 0.55, "1000 T nm": 14.0}, "PBEsol": {"100 T nm": 0.54, "1000 T nm": 14.0}, "LAK": {"100 T nm": 0.59, "1000 T nm": 15.0}, "HSE06": {"100 T nm": 0.69, "1000 T nm": 14.0}, "r²SCAN with spin–orbit coupling": {"100 T nm": 0.53, "1000 T nm": 14.0}}, "in_r²SCAN_at_100_T_nm": {"field along x": {"current along x": 0.79, "current along y": 2.0, "current along z": 0.65}, "field along y": {"current along x": 2.0, "current along y": 0.77, "current along z": 0.65}, "field along z": {"current along x": 1.2, "current along y": 1.2, "current along z": 0.091}}}, "Fermi_surface": {"r²SCAN": {"rho_lambda_1e-16_ohm_m2": {"along a": 29.7, "along c": 5.77, "mean": 12.5}, "mean_speed_1e5_m_s": 6.22, "ballistic_conductance_1e15_S_m2": {"(0001)": 0.976, "(10-10)": 0.336, "(11-20)": 0.339, "(10-11)": 0.835}}, "PBEsol": {"rho_lambda_1e-16_ohm_m2": {"along a": 30.1, "along c": 5.77, "mean": 12.5}, "mean_speed_1e5_m_s": 5.96, "ballistic_conductance_1e15_S_m2": {"(0001)": 0.974, "(10-10)": 0.333, "(11-20)": 0.336, "(10-11)": 0.833}}, "LAK": {"rho_lambda_1e-16_ohm_m2": {"along a": 29.8, "along c": 5.76, "mean": 12.5}, "mean_speed_1e5_m_s": 6.09, "ballistic_conductance_1e15_S_m2": {"(0001)": 0.978, "(10-10)": 0.335, "(11-20)": 0.339, "(10-11)": 0.836}}, "HSE06": {"rho_lambda_1e-16_ohm_m2": {"along a": 29.7, "along c": 5.72, "mean": 12.4}, "mean_speed_1e5_m_s": 6.84, "ballistic_conductance_1e15_S_m2": {"(0001)": 0.982, "(10-10)": 0.33, "(11-20)": 0.335, "(10-11)": 0.84}}, "r²SCAN with spin–orbit coupling": {"rho_lambda_1e-16_ohm_m2": {"along a": 30.3, "along c": 5.78, "mean": 12.6}, "mean_speed_1e5_m_s": 6.16, "ballistic_conductance_1e15_S_m2": {"(0001)": 0.974, "(10-10)": 0.332, "(11-20)": 0.335, "(10-11)": 0.831}}}, "at_0_K": {"Hall_coefficient_1e-10_m3_C": {"r²SCAN": {"equal_mean_free_paths": {"field along a": 0.958, "field along c": -0.94, "mean": 0.325}, "equal_relaxation_times": {"field along a": 1.39, "field along c": -2.4, "mean": 0.129}}}, "largest_change_of_a_component_with_finer_meshes_and_sheets_in_r²SCAN": {"equal_mean_free_paths": {"1e-10_m3_C": 0.018, "percent_of_the_largest_component": 1.8}, "equal_relaxation_times": {"1e-10_m3_C": 0.029, "percent_of_the_largest_component": 1.2}}}, "copper_calculated_likewise": {"Hall_coefficient_at_295_K_1e-10_m3_C": {"with_the_phonons'_scattering": {"r²SCAN": -0.399, "PBEsol": -0.389, "RPBE": -0.477}, "equal_mean_free_paths": {"r²SCAN": -0.357, "PBEsol": -0.358, "LAK": -0.35, "HSE06": -0.375}, "equal_relaxation_times": {"r²SCAN": -0.452, "PBEsol": -0.453, "LAK": -0.444, "HSE06": -0.472}}, "transverse_magnetoresistance_at_100_T_nm_percent": {"r²SCAN": 0.027, "PBEsol": 0.027, "LAK": 0.027, "HSE06": 0.028}}, "structure_in_r²SCAN": {"conventional_cell": {"lengths_A": [5.3877, 5.3877, 3.1223], "angles_deg": [90.0, 90.0, 120.0]}, "primitive_vectors_A": [[5.3877, 0.0, 0.0], [-2.6938, 4.6659, 0.0], [0.0, 0.0, 3.1223]], "fractional_sites": [["Y", 0.0, 0.0, 0.0], ["Rh", 0.5, 0.0, 0.5], ["Rh", 0.0, 0.5, 0.5], ["Rh", 0.5, 0.5, 0.5], ["B", 0.3333, 0.6667, 0.0], ["B", 0.6667, 0.3333, 0.0]]}, "notes_on_the_results": {"doubts": ["For a field along at least one axis, the Hall coefficient's sign depends on the scattering.", "In r²SCAN its bands' parts of the mean Hall coefficient for equal paths nearly cancel, so unequal scattering could change even its sign.", "In r²SCAN its ρλ differs 5.1-fold between directions, so a polycrystal's Hall coefficient can lie far from this mean."]}, "run_times": ["r²SCAN relaxation of the crystal, with a search for lower electronic states, in our DFT code (6 atoms): 115 s on 32 vCPUs (Intel Xeon).", "r²SCAN Fermi sheets at 295 K, with their orbits in a magnetic field, in our DFT code (6 atoms): 311 s on 16 vCPUs (AMD EPYC).", "r²SCAN Fermi sheets at 0 K, with their orbits in a magnetic field, in our DFT code, 2 runs (6 atoms): 18 to 26 s each on 16 vCPUs (AMD EPYC, Intel Xeon).", "PBEsol Fermi sheets at 295 K, with their orbits in a magnetic field, in our DFT code (6 atoms): 92 s on 16 vCPUs (AMD EPYC).", "LAK Fermi sheets at 295 K, with their orbits in a magnetic field, in our DFT code (6 atoms): 179 s on 16 vCPUs (AMD EPYC).", "HSE06 Fermi sheets at 295 K, with their orbits in a magnetic field, in our DFT code (6 atoms): 195 s on 16 vCPUs (Intel Xeon).", "r²SCAN with spin–orbit coupling Fermi sheets at 295 K, with their orbits in a magnetic field, in our DFT code (6 atoms): 166 s on 16 vCPUs (Intel Xeon)."]}